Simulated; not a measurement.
{"formula": "CaPb2UO6", "space_group": "P2_1/c", "property": "infrared spectrum", "method": {"name": "r²SCAN, from the harmonic vibrations at Γ and the Born charges", "program": "dft", "known_error": "In our tests of r²SCAN on 200 measured infrared and Raman lines of 41 crystals, half of the frequencies were within 1.6% and nine in ten within 7%, soft ones worst, but no intensity was compared with a measurement."}, "notes": ["By symmetry, the optical modes are 12Ag + 12Bg, seen in Raman spectra alone; and 17Au + 16Bu, seen in infrared spectra alone.", "Only a few kinds of bond are examined in naming a mode's motion, so it may also stretch others.", "The lines are at their harmonic, transverse frequencies. Stability away from Γ wasn't calculated. Intensities are areas, averaged over directions and for a mole of the formula as it's written. A relative one has the largest as 100, and is null where symmetry forbids the line. Brackets give the direction of the field that is absorbed. Only the main shares of the kinetic energy are given.", "In our test on UO₂F₂, two programs' U–O stretches differed by 5 to 7%.", "The values leave out spin–orbit coupling.", "The remaining notes are on the crystal's structure and ground state.", "Where empty 5f levels set the gap, that in r²SCAN can be far narrower than a hybrid functional's, and we haven't tested it against measurement.", "With spin–orbit coupling a gap in r²SCAN is usually too narrow, so it needn't be nearer the real one than the gap without."], "caution": "Some of these results are doubtful; see the notes after them.", "structure": {"cell": {"a": 5.872, "b": 6.17, "c": 10.459, "beta": 123.87}, "sites": [["Ca", "2a", 0, 0, 0], ["Pb", "4e", 0.2437, 0.0493, 0.731], ["U", "2d", 0.5, 0, 0.5], ["O", "4e", 0.1674, 0.1692, 0.4771], ["O", "4e", 0.279, 0.727, 0.4518], ["O", "4e", 0.355, 0.0441, 0.2601]], "relaxed_in": "r²SCAN", "starting_structure": "a calculated one from the Materials Project"}, "values": {"infrared_active_lines": 33, "strongest_line_cm-1": 454, "its_intensity_km_per_mol": 1164, "total_intensity_km_per_mol": 9113, "highest_polar_longitudinal_frequency_cm-1": 649, "lines": [{"frequency_cm-1": 47, "symmetry": "Ag", "relative_intensity": null, "raman_active": true, "kinetic_energy": "Pb 94%"}, {"frequency_cm-1": 49, "symmetry": "Au (∥ b)", "relative_intensity": 2, "raman_active": false, "kinetic_energy": "Pb 89%"}, {"frequency_cm-1": 53, "symmetry": "Bg", "relative_intensity": null, "raman_active": true, "kinetic_energy": "Pb 96%"}, {"frequency_cm-1": 55, "symmetry": "Ag", "relative_intensity": null, "raman_active": true, "kinetic_energy": "Pb 96%"}, {"frequency_cm-1": 55, "symmetry": "Au (∥ b)", "relative_intensity": 0, "raman_active": false, "kinetic_energy": "Pb 65%, U 27%"}, {"frequency_cm-1": 56, "symmetry": "Bu (⊥ b)", "relative_intensity": 38, "raman_active": false, "kinetic_energy": "Pb 40%, U 30%, O 29%"}, {"frequency_cm-1": 59, "symmetry": "Bu (⊥ b)", "relative_intensity": 1, "raman_active": false, "kinetic_energy": "Pb 92%"}, {"frequency_cm-1": 72, "symmetry": "Ag", "relative_intensity": null, "raman_active": true, "kinetic_energy": "Pb 94%"}, {"frequency_cm-1": 73, "symmetry": "Bg", "relative_intensity": null, "raman_active": true, "kinetic_energy": "Pb 99%"}, {"frequency_cm-1": 80, "symmetry": "Bu (⊥ b)", "relative_intensity": 4, "raman_active": false, "kinetic_energy": "U 67%, O 19%", "motion": "shifts UO₆ groups"}, {"frequency_cm-1": 80, "symmetry": "Au (∥ b)", "relative_intensity": 20, "raman_active": false, "kinetic_energy": "Pb 49%, U 35%"}, {"frequency_cm-1": 90, "symmetry": "Au (∥ b)", "relative_intensity": 0, "raman_active": false, "kinetic_energy": "U 53%, O 19%, Pb 18%", "motion": "shifts UO₆ groups"}, {"frequency_cm-1": 93, "symmetry": "Bg", "relative_intensity": null, "raman_active": true, "kinetic_energy": "Pb 93%"}, {"frequency_cm-1": 104, "symmetry": "Bu (⊥ b)", "relative_intensity": 24, "raman_active": false, "kinetic_energy": "Pb 39%, U 31%, O 23%"}, {"frequency_cm-1": 119, "symmetry": "Au (∥ b)", "relative_intensity": 0, "raman_active": false, "kinetic_energy": "U 59%", "motion": "shifts UO₆ groups"}, {"frequency_cm-1": 152, "symmetry": "Bg", "relative_intensity": null, "raman_active": true, "kinetic_energy": "O 95%", "motion": "turns UO₆ groups"}, {"frequency_cm-1": 161, "symmetry": "Ag", "relative_intensity": null, "raman_active": true, "kinetic_energy": "O 97%", "motion": "turns UO₆ groups"}, {"frequency_cm-1": 164, "symmetry": "Bu (⊥ b)", "relative_intensity": 14, "raman_active": false, "kinetic_energy": "O 80%, Ca 16%", "motion": "bends UO₆ groups"}, {"frequency_cm-1": 171, "symmetry": "Bg", "relative_intensity": null, "raman_active": true, "kinetic_energy": "O 99%", "motion": "turns UO₆ groups"}, {"frequency_cm-1": 188, "symmetry": "Au (∥ b)", "relative_intensity": 2, "raman_active": false, "kinetic_energy": "Ca 62%, O 33%"}, {"frequency_cm-1": 194, "symmetry": "Bu (⊥ b)", "relative_intensity": 35, "raman_active": false, "kinetic_energy": "Ca 81%"}, {"frequency_cm-1": 200, "symmetry": "Ag", "relative_intensity": null, "raman_active": true, "kinetic_energy": "O 92%", "motion": "turns UO₆ groups"}, {"frequency_cm-1": 204, "symmetry": "Au (∥ b)", "relative_intensity": 0, "raman_active": false, "kinetic_energy": "O 88%", "motion": "bends UO₆ groups"}, {"frequency_cm-1": 207, "symmetry": "Au (∥ b)", "relative_intensity": 11, "raman_active": false, "kinetic_energy": "Ca 76%"}, {"frequency_cm-1": 216, "symmetry": "Bu (⊥ b)", "relative_intensity": 39, "raman_active": false, "kinetic_energy": "Ca 47%, O 42%"}, {"frequency_cm-1": 217, "symmetry": "Ag", "relative_intensity": null, "raman_active": true, "kinetic_energy": "O 100%", "motion": "turns UO₆ groups"}, {"frequency_cm-1": 222, "symmetry": "Bu (⊥ b)", "relative_intensity": 28, "raman_active": false, "kinetic_energy": "O 70%, U 25%", "motion": "bends UO₆ groups"}, {"frequency_cm-1": 228, "symmetry": "Bg", "relative_intensity": null, "raman_active": true, "kinetic_energy": "O 97%", "motion": "turns UO₆ groups"}, {"frequency_cm-1": 236, "symmetry": "Au (∥ b)", "relative_intensity": 0, "raman_active": false, "kinetic_energy": "O 46%, Ca 37%, U 16%", "motion": "bends UO₆ groups"}, {"frequency_cm-1": 238, "symmetry": "Bu (⊥ b)", "relative_intensity": 7, "raman_active": false, "kinetic_energy": "O 44%, Ca 43%"}, {"frequency_cm-1": 238, "symmetry": "Au (∥ b)", "relative_intensity": 3, "raman_active": false, "kinetic_energy": "O 85%", "motion": "bends UO₆ groups"}, {"frequency_cm-1": 249, "symmetry": "Au (∥ b)", "relative_intensity": 66, "raman_active": false, "kinetic_energy": "O 72%, Ca 21%", "motion": "bends UO₆ groups"}, {"frequency_cm-1": 254, "symmetry": "Ag", "relative_intensity": null, "raman_active": true, "kinetic_energy": "O 98%", "motion": "bends UO₆ groups"}, {"frequency_cm-1": 257, "symmetry": "Bg", "relative_intensity": null, "raman_active": true, "kinetic_energy": "O 99%", "motion": "bends UO₆ groups"}, {"frequency_cm-1": 265, "symmetry": "Au (∥ b)", "relative_intensity": 0, "raman_active": false, "kinetic_energy": "O 91%", "motion": "bends UO₆ groups"}, {"frequency_cm-1": 274, "symmetry": "Bu (⊥ b)", "relative_intensity": 4, "raman_active": false, "kinetic_energy": "Ca 71%, O 15%"}, {"frequency_cm-1": 279, "symmetry": "Bu (⊥ b)", "relative_intensity": 15, "raman_active": false, "kinetic_energy": "O 84%", "motion": "bends UO₆ groups"}, {"frequency_cm-1": 286, "symmetry": "Au (∥ b)", "relative_intensity": 7, "raman_active": false, "kinetic_energy": "O 49%, Ca 35%"}, {"frequency_cm-1": 287, "symmetry": "Ag", "relative_intensity": null, "raman_active": true, "kinetic_energy": "O 100%", "motion": "bends UO₆ groups"}, {"frequency_cm-1": 290, "symmetry": "Bg", "relative_intensity": null, "raman_active": true, "kinetic_energy": "O 99%", "motion": "bends UO₆ groups"}, {"frequency_cm-1": 292, "symmetry": "Bu (⊥ b)", "relative_intensity": 73, "raman_active": false, "kinetic_energy": "O 82%", "motion": "bends UO₆ groups"}, {"frequency_cm-1": 328, "symmetry": "Ag", "relative_intensity": null, "raman_active": true, "kinetic_energy": "O 100%", "motion": "bends UO₆ groups"}, {"frequency_cm-1": 350, "symmetry": "Bu (⊥ b)", "relative_intensity": 16, "raman_active": false, "kinetic_energy": "O 97%", "motion": "bends UO₆ groups"}, {"frequency_cm-1": 356, "symmetry": "Au (∥ b)", "relative_intensity": 0, "raman_active": false, "kinetic_energy": "O 80%, Ca 17%", "motion": "bends UO₆ groups"}, {"frequency_cm-1": 385, "symmetry": "Bg", "relative_intensity": null, "raman_active": true, "kinetic_energy": "O 100%", "motion": "bends UO₆ groups"}, {"frequency_cm-1": 401, "symmetry": "Ag", "relative_intensity": null, "raman_active": true, "kinetic_energy": "O 99%", "motion": "stretches U–O antisymmetrically"}, {"frequency_cm-1": 405, "symmetry": "Ag", "relative_intensity": null, "raman_active": true, "kinetic_energy": "O 99%", "motion": "stretches U–O antisymmetrically"}, {"frequency_cm-1": 430, "symmetry": "Bg", "relative_intensity": null, "raman_active": true, "kinetic_energy": "O 100%", "motion": "stretches U–O antisymmetrically"}, {"frequency_cm-1": 454, "symmetry": "Bu (⊥ b)", "relative_intensity": 100, "raman_active": false, "kinetic_energy": "O 94%", "motion": "stretches U–O antisymmetrically"}, {"frequency_cm-1": 476, "symmetry": "Au (∥ b)", "relative_intensity": 34, "raman_active": false, "kinetic_energy": "O 90%", "motion": "stretches U–O antisymmetrically"}, {"frequency_cm-1": 487, "symmetry": "Bu (⊥ b)", "relative_intensity": 93, "raman_active": false, "kinetic_energy": "O 92%", "motion": "stretches U–O antisymmetrically"}, {"frequency_cm-1": 488, "symmetry": "Au (∥ b)", "relative_intensity": 7, "raman_active": false, "kinetic_energy": "O 92%", "motion": "stretches U–O antisymmetrically"}, {"frequency_cm-1": 517, "symmetry": "Bg", "relative_intensity": null, "raman_active": true, "kinetic_energy": "O 99%", "motion": "stretches U–O antisymmetrically"}, {"frequency_cm-1": 533, "symmetry": "Bu (⊥ b)", "relative_intensity": 46, "raman_active": false, "kinetic_energy": "O 88%", "motion": "stretches U–O antisymmetrically"}, {"frequency_cm-1": 552, "symmetry": "Au (∥ b)", "relative_intensity": 95, "raman_active": false, "kinetic_energy": "O 88%", "motion": "stretches U–O antisymmetrically"}, {"frequency_cm-1": 694, "symmetry": "Bg", "relative_intensity": null, "raman_active": true, "kinetic_energy": "O 100%", "motion": "stretches U–O symmetrically"}, {"frequency_cm-1": 700, "symmetry": "Ag", "relative_intensity": null, "raman_active": true, "kinetic_energy": "O 100%", "motion": "stretches U–O symmetrically"}]}, "ground_state": {"method": "r²SCAN", "program": "dft", "energy_above_hull_meV_per_atom": 61, "magnetic_order": "none"}, "notes_on_the_results": {"notes": ["The second strongest line, at 552 cm⁻¹, is 95% as strong as the strongest, so a small error could make them change places.", "The Born charges, as means over directions and each element's atoms, are 2.93 for Ca, 3.32 for Pb, 5.44 for U and −2.50 for O. A line's dipole needn't follow from the mean Born charges, since their principal values run from −3.88 to −1.45 for O."]}, "run_times": {"this_property": ["r²SCAN DFPT Γ-point phonons, permittivity and Born charges with their ground state (20 atoms, 60 k-points, 144-point k-mesh for the field's response in a reduced basis): 23 min on 16 vCPUs (AMD EPYC)."]}}